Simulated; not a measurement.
{"material": "amorphous B₀.₉Ti₀.₁O₁.₅₅ on InGaAs₂", "family": "amorphous insulators on silicon, germanium and other cubic channels", "design": {"channel": "InGaAs2", "host": "B", "guest": "Ti", "share": 0.1, "nitrogen": 0}, "what": "one periodic stack of amorphous B₀.₉Ti₀.₁O₁.₅₅ and InGaAs₂(001), with two interfaces", "formula": "Ga24In24Ti7As40B62O119", "method": "A stack is periodic, with two abrupt interfaces on InGaAs₂(001), and has no native oxide, interlayer, hydrogen or fixed charge. Both of the channel's faces end in Ga and In. The insulator has just enough extra anions to take the electrons of the faces' cut bonds. The channel is an unstrained, ordered cell of eight atoms, and not a random alloy. The insulator was melted and quenched between the faces by the learned potential PET-MAD, with every mass set to 25 u, under restraints that keep the channel whole, its back bonds free of anions, the anions apart and the film unpolarised. Then r²SCAN relaxed it for up to about eight steps at one k-point, with the channel's inner planes held, and lined up the two sides by the potentials at their atoms. The insulator's edges are medians over 6 cells of the glass alone, which PET-MAD quenched and r²SCAN relaxed. They are from PBE0 with 1/ε∞ of exact exchange, in one snapshot of PET-MAD's zero-point and 300 K vibrations. The channel's edges are HSE06's at r²SCAN's lattice, with the valence edge raised as spin–orbit coupling raises r²SCAN's. The code is our DFT code, but for the channel's lattice and spin–orbit shift and the glass's ε∞, which are VASP's.", "check_against_measurements": {"summary": "This method failed its check, against internal photoemission from one group on 12 channels and photoemission from seven groups on silicon. Between channels, a change in the insulator's conduction edge over the channel's valence edge was 0.68 eV off (root mean square), where 0.5 was allowed and predicting no change gives 0.70. A change of insulator was 0.69 eV off for electrons, against 0.64, and 0.87 for holes, against 0.92. Without silica, both were about twice as far off as predicting no change. Against internal photoemission, the conduction edges of insulators other than silica lay 0.5 eV too low on silicon, on average, and 0.5 eV too high on germanium. Barriers for holes were 0.7 eV too high on average, and Al₂O₃'s and HfO₂'s on silicon 0.9 to 2.3 eV too high. Nine of the alloy channels weren't compared, SiGe among them. The channel's gap, which the barrier for electrons subtracts, is unchecked, as are the density, the permittivity and the bonds.", "properties": {}}, "caveats": ["The potential feels no long-range field, and it sets where the ions near the interface end up, and so the interface's dipole. Melting eight pairs again in r²SCAN moved their mean barriers by up to 0.7 eV, and the standard errors leave that out.", "A stack has a gap if r²SCAN gives it over 0.3 eV at its one k-point. The others are averaged in, and the mean is unsound if they are the majority.", "By our own rule, a cell is partly crystallised if its cations' strongest Bragg peak is over half a perfect crystal's. Glassy ones have 0.15 to 0.4 of it, and some lie between.", "The hybrid's gaps of these glasses can miss those of real films by about 2 eV either way. Silica's is 9.9 eV against a measured 8.9 (Afanas'ev and Stesmans, 2000)."], "this_stack": {"electron_barrier_ev": 4.138, "hole_barrier_ev": 4.013, "r2scan_gap_at_one_k_point_ev": 1.641}, "mean_of_all_stacks": {"electron_barrier_ev": 3.968, "hole_barrier_ev": 4.183, "percent_with_a_gap": 100.0}, "partly_crystallised": false, "strongest_bragg_peak_of_the_cations": 0.135, "mean_atom_of_the_channel_faces": {"bonds_to_insulator_anions": 2.188, "bonds_to_insulator_cations": 0.125, "bonds_along_the_face": 0.0, "share_with_under_four_bonds": 0.0}, "largest_force_left_ev_angstrom": 1.041, "quench_ps": 13.8, "structure_from_learned_potential": {"lattice_angstrom": [[11.782, 0.0, 0.0], [0.0, 11.782, 0.0], [0.0, 0.0, 35.667]], "sites_fractional": [["Ga", 0.9901, 0.9956, 0.4001], ["In", 0.2151, 0.2097, 0.4172], ["Ga", 0.0108, 0.5102, 0.4119], ["In", 0.2476, 0.7488, 0.4162], ["Ga", 0.5258, 0.0338, 0.4099], ["In", 0.7264, 0.2376, 0.4124], ["Ga", 0.5309, 0.5281, 0.4078], ["In", 0.7698, 0.7652, 0.4073], ["As", 0.1173, 0.3676, 0.3747], ["As", 0.3793, 0.1296, 0.3731], ["As", 0.1156, 0.8627, 0.3686], ["As", 0.3855, 0.6332, 0.3728], ["As", 0.6091, 0.3732, 0.37], ["As", 0.8782, 0.1355, 0.3689], ["As", 0.6155, 0.8808, 0.3716], ["As", 0.8906, 0.6234, 0.3692], ["Ga", 0.0017, 0.2532, 0.3296], ["In", 0.2507, 0.9974, 0.331], ["Ga", 0.9996, 0.7479, 0.3279], ["In", 0.2527, 0.4989, 0.3322], ["Ga", 0.493, 0.252, 0.33], ["In", 0.7498, 0.0012, 0.3292], ["Ga", 0.501, 0.7525, 0.3303], ["In", 0.7482, 0.4976, 0.3306], ["As", 0.1151, 0.125, 0.289], ["As", 0.385, 0.375, 0.289], ["As", 0.1151, 0.625, 0.289], ["As", 0.385, 0.875, 0.289], ["As", 0.6151, 0.125, 0.289], ["As", 0.885, 0.375, 0.289], ["As", 0.6151, 0.625, 0.289], ["As", 0.885, 0.875, 0.289], ["Ga", 0.0, 0.0, 0.2477], ["In", 0.25, 0.25, 0.2477], ["Ga", 0.0, 0.5, 0.2477], ["In", 0.25, 0.75, 0.2477], ["Ga", 0.5, 0.0, 0.2477], ["In", 0.75, 0.25, 0.2477], ["Ga", 0.5, 0.5, 0.2477], ["In", 0.75, 0.75, 0.2477], ["As", 0.1151, 0.375, 0.2064], ["As", 0.385, 0.125, 0.2064], ["As", 0.1151, 0.875, 0.2064], ["As", 0.385, 0.625, 0.2064], ["As", 0.6151, 0.375, 0.2064], ["As", 0.885, 0.125, 0.2064], ["As", 0.6151, 0.875, 0.2064], ["As", 0.885, 0.625, 0.2064], ["Ga", 0.0, 0.25, 0.1652], ["In", 0.25, 0.0, 0.1652], ["Ga", 0.0, 0.75, 0.1652], ["In", 0.25, 0.5, 0.1652], ["Ga", 0.5, 0.25, 0.1652], ["In", 0.75, 0.0, 0.1652], ["Ga", 0.5, 0.75, 0.1652], ["In", 0.75, 0.5, 0.1652], ["As", 0.1151, 0.125, 0.1239], ["As", 0.385, 0.375, 0.1239], ["As", 0.1151, 0.625, 0.1239], ["As", 0.385, 0.875, 0.1239], ["As", 0.6151, 0.125, 0.1239], ["As", 0.885, 0.375, 0.1239], ["As", 0.6151, 0.625, 0.1239], ["As", 0.885, 0.875, 0.1239], ["Ga", 0.0037, 0.9994, 0.0845], ["In", 0.2483, 0.2519, 0.082], ["Ga", 0.9952, 0.5004, 0.0839], ["In", 0.2522, 0.7494, 0.0843], ["Ga", 0.502, 0.0025, 0.0824], ["In", 0.7474, 0.2522, 0.0801], ["Ga", 0.4996, 0.4963, 0.0825], ["In", 0.7464, 0.7538, 0.0836], ["As", 0.1103, 0.3819, 0.0402], ["As", 0.3882, 0.1307, 0.0413], ["As", 0.1278, 0.8837, 0.0446], ["As", 0.3839, 0.6251, 0.0435], ["As", 0.61, 0.3788, 0.0373], ["As", 0.8906, 0.1194, 0.0431], ["As", 0.6192, 0.8818, 0.0416], ["As", 0.8737, 0.6175, 0.0441], ["Ga", 0.0186, 0.2295, 0.0047], ["In", 0.2616, 0.0061, 0.9994], ["Ga", 0.0013, 0.751, 0.0154], ["In", 0.2464, 0.5095, 0.0011], ["Ga", 0.4778, 0.2679, 0.9963], ["In", 0.7688, 0.9903, 0.9993], ["Ga", 0.5062, 0.749, 0.0046], ["In", 0.7071, 0.5434, 0.9992], ["O", 0.6027, 0.6631, 0.9781], ["O", 0.7466, 0.2558, 0.722], ["O", 0.3246, 0.9, 0.4948], ["Ti", 0.6944, 0.9345, 0.9061], ["B", 0.6309, 0.6952, 0.8743], ["O", 0.6207, 0.0649, 0.5757], ["O", 0.6794, 0.3769, 0.8954], ["O", 0.8442, 0.72, 0.8261], ["B", 0.8778, 0.3851, 0.4628], ["O", 0.5479, 0.7863, 0.7722], ["B", 0.8166, 0.6141, 0.8509], ["O", 0.1019, 0.9081, 0.8088], ["O", 0.4727, 0.4302, 0.9198], ["O", 0.1067, 0.7424, 0.7241], ["B", 0.0359, 0.1833, 0.7341], ["B", 0.8204, 0.6596, 0.7086], ["B", 0.5899, 0.1029, 0.9575], ["B", 0.3797, 0.9927, 0.5988], ["B", 0.0622, 0.6577, 0.4679], ["B", 0.7261, 0.4258, 0.9225], ["B", 0.5415, 0.0064, 0.5556], ["B", 0.0034, 0.0073, 0.5893], ["B", 0.5698, 0.5027, 0.5933], ["O", 0.5447, 0.337, 0.6662], ["B", 0.0934, 0.1589, 0.9488], ["O", 0.6735, 0.7934, 0.8907], ["O", 0.1932, 0.0468, 0.8425], ["B", 0.1213, 0.3955, 0.6122], ["B", 0.2432, 0.4625, 0.7166], ["B", 0.7688, 0.224, 0.759], ["Ti", 0.2362, 0.0157, 0.8949], ["B", 0.6392, 0.7117, 0.6779], ["B", 0.0909, 0.0322, 0.4708], ["O", 0.0151, 0.0739, 0.7479], ["O", 0.0842, 0.078, 0.4349], ["B", 0.2716, 0.0069, 0.7335], ["O", 0.0595, 0.6084, 0.9158], ["B", 0.7657, 0.3602, 0.7081], ["B", 0.5368, 0.9424, 0.4875], ["O", 0.077, 0.6726, 0.9777], ["O", 0.9399, 0.6618, 0.7022], ["O", 0.7532, 0.6822, 0.6789], ["O", 0.9745, 0.7398, 0.4656], ["O", 0.2185, 0.2384, 0.5361], ["B", 0.1178, 0.7036, 0.5301], ["B", 0.8506, 0.8146, 0.8107], ["O", 0.5849, 0.7521, 0.708], ["B", 0.8748, 0.1578, 0.5652], ["O", 0.6537, 0.6396, 0.4266], ["O", 0.878, 0.3148, 0.4943], ["B", 0.9942, 0.7615, 0.7186], ["O", 0.5827, 0.2553, 0.5561], ["O", 0.6378, 0.4603, 0.6216], ["B", 0.6386, 0.3946, 0.6529], ["B", 0.3101, 0.6316, 0.9213], ["B", 0.2058, 0.1856, 0.5013], ["O", 0.3098, 0.3679, 0.7135], ["B", 0.9881, 0.5794, 0.8864], ["O", 0.0594, 0.1948, 0.81], ["O", 0.8983, 0.896, 0.4323], ["O", 0.2603, 0.2258, 0.4711], ["O", 0.6817, 0.9289, 0.7484], ["O", 0.7682, 0.2022, 0.5677], ["O", 0.0344, 0.7136, 0.5563], ["O", 0.457, 0.6331, 0.7403], ["Ti", 0.214, 0.2851, 0.6823], ["B", 0.3216, 0.8322, 0.9532], ["O", 0.8964, 0.8472, 0.9909], ["B", 0.2023, 0.8071, 0.7272], ["Ti", 0.0571, 0.5566, 0.6687], ["B", 0.4478, 0.1369, 0.8652], ["O", 0.6866, 0.0205, 0.8655], ["O", 0.0476, 0.9243, 0.4772], ["B", 0.353, 0.1094, 0.6508], ["O", 0.5909, 0.0002, 0.9374], ["B", 0.1918, 0.0506, 0.6162], ["B", 0.0124, 0.2853, 0.7919], ["O", 0.387, 0.2119, 0.6669], ["O", 0.8619, 0.91, 0.7953], ["O", 0.9993, 0.278, 0.7532], ["O", 0.5035, 0.4322, 0.5727], ["O", 0.1444, 0.3902, 0.5748], ["O", 0.8182, 0.4451, 0.7282], ["Ti", 0.5303, 0.3837, 0.8681], ["B", 0.5314, 0.7253, 0.7413], ["B", 0.1574, 0.9314, 0.8412], ["B", 0.9006, 0.8509, 0.9523], ["O", 0.5661, 0.021, 0.7016], ["B", 0.0358, 0.6885, 0.9421], ["O", 0.2447, 0.0773, 0.7627], ["O", 0.6396, 0.1058, 0.4324], ["B", 0.9523, 0.4654, 0.8333], ["O", 0.7368, 0.39, 0.6722], ["B", 0.7552, 0.7871, 0.5647], ["O", 0.4568, 0.508, 0.8493], ["B", 0.3441, 0.6484, 0.7359], ["O", 0.5786, 0.6149, 0.585], ["B", 0.4374, 0.6021, 0.8694], ["O", 0.8064, 0.1186, 0.7661], ["B", 0.2741, 0.7928, 0.4981], ["O", 0.2887, 0.7325, 0.9377], ["O", 0.0288, 0.8965, 0.5832], ["O", 0.5531, 0.0074, 0.5175], ["Ti", 0.8513, 0.9831, 0.7454], ["O", 0.7744, 0.0094, 0.7003], ["O", 0.0258, 0.4991, 0.8614], ["O", 0.1967, 0.9224, 0.7242], ["O", 0.2641, 0.9902, 0.5936], ["O", 0.515, 0.6848, 0.8775], ["O", 0.826, 0.9307, 0.9381], ["B", 0.3934, 0.4415, 0.9448], ["O", 0.3666, 0.0269, 0.7115], ["O", 0.6745, 0.8081, 0.5377], ["B", 0.6124, 0.6075, 0.4617], ["O", 0.0368, 0.4575, 0.6278], ["O", 0.9853, 0.3841, 0.8085], ["B", 0.6382, 0.7657, 0.5049], ["O", 0.182, 0.8769, 0.8736], ["O", 0.5123, 0.0824, 0.8389], ["O", 0.7499, 0.2951, 0.7881], ["O", 0.2365, 0.1024, 0.6481], ["O", 0.7217, 0.7521, 0.5993], ["O", 0.1351, 0.112, 0.9172], ["O", 0.0052, 0.2328, 0.9529], ["O", 0.6076, 0.3682, 0.8249], ["B", 0.3551, 0.933, 0.4594], ["O", 0.6803, 0.1281, 0.9796], ["O", 0.2874, 0.7171, 0.4706], ["O", 0.9605, 0.4636, 0.4571], ["O", 0.531, 0.5268, 0.4596], ["O", 0.6185, 0.9301, 0.8116], ["B", 0.4677, 0.2759, 0.647], ["O", 0.3977, 0.8417, 0.9817], ["O", 0.5844, 0.702, 0.6444], ["O", 0.2101, 0.7736, 0.53], ["O", 0.4636, 0.2669, 0.6091], ["O", 0.2684, 0.5609, 0.7337], ["Ti", 0.118, 0.0603, 0.7916], ["O", 0.6534, 0.6563, 0.4942], ["O", 0.7746, 0.4703, 0.9504], ["O", 0.794, 0.3736, 0.4374], ["O", 0.9311, 0.8509, 0.7267], ["O", 0.0815, 0.0711, 0.6086], ["B", 0.7602, 0.5194, 0.7511], ["O", 0.2646, 0.9324, 0.9446], ["O", 0.4656, 0.9834, 0.4581], ["O", 0.9565, 0.2199, 0.5479], ["O", 0.4496, 0.9541, 0.5712], ["O", 0.9712, 0.7837, 0.9323], ["O", 0.4506, 0.2516, 0.869], ["O", 0.4866, 0.975, 0.7615], ["O", 0.3743, 0.0739, 0.8873], ["O", 0.6813, 0.4855, 0.7764], ["B", 0.4747, 0.0074, 0.7258], ["B", 0.6583, 0.1711, 0.5664], ["O", 0.139, 0.4441, 0.699], ["O", 0.2998, 0.923, 0.4273], ["O", 0.1406, 0.1313, 0.9843], ["O", 0.1504, 0.6452, 0.6537], ["O", 0.9011, 0.0541, 0.5798], ["O", 0.8632, 0.8139, 0.5569], ["B", 0.6037, 0.0114, 0.8371], ["O", 0.4234, 0.0419, 0.6307], ["O", 0.3104, 0.5342, 0.945], ["O", 0.5811, 0.838, 0.4805], ["B", 0.9734, 0.853, 0.4588], ["O", 0.1925, 0.3329, 0.6356], ["B", 0.6805, 0.3851, 0.7965], ["O", 0.8496, 0.516, 0.8292], ["B", 0.5804, 0.9049, 0.7746], ["B", 0.6697, 0.987, 0.7147], ["B", 0.5159, 0.3178, 0.5789], ["O", 0.3307, 0.6186, 0.8849], ["B", 0.9754, 0.8076, 0.5665], ["O", 0.8839, 0.6262, 0.8842], ["B", 0.6292, 0.6899, 0.6094], ["O", 0.1021, 0.6261, 0.5015], ["O", 0.4982, 0.1734, 0.9566], ["B", 0.145, 0.3257, 0.5435], ["O", 0.778, 0.6327, 0.7435], ["O", 0.1369, 0.0889, 0.5001], ["B", 0.9634, 0.2987, 0.5192], ["O", 0.101, 0.2004, 0.703], ["O", 0.6965, 0.6157, 0.8584], ["O", 0.106, 0.6213, 0.4337], ["O", 0.3744, 0.3798, 0.9778], ["O", 0.3053, 0.7587, 0.7338], ["O", 0.0659, 0.3505, 0.5157]]}, "structure_after_r2scan": {"lattice_angstrom": [[11.782, 0.0, 0.0], [0.0, 11.782, 0.0], [0.0, 0.0, 35.667]], "sites_fractional": [["Ga", 0.9868, 0.9997, 0.4006], ["In", 0.2184, 0.2155, 0.4137], ["Ga", 0.0152, 0.4956, 0.4168], ["In", 0.2396, 0.7465, 0.412], ["Ga", 0.525, 0.0275, 0.4119], ["In", 0.7227, 0.2373, 0.4167], ["Ga", 0.5317, 0.5289, 0.4088], ["In", 0.7737, 0.7649, 0.4085], ["As", 0.1146, 0.367, 0.3725], ["As", 0.3838, 0.1282, 0.3732], ["As", 0.1095, 0.8662, 0.3675], ["As", 0.387, 0.6315, 0.3726], ["As", 0.6107, 0.373, 0.3718], ["As", 0.8733, 0.139, 0.3701], ["As", 0.6159, 0.8773, 0.3728], ["As", 0.8946, 0.6179, 0.3726], ["Ga", 0.9991, 0.2505, 0.3293], ["In", 0.252, 0.9982, 0.3312], ["Ga", 0.996, 0.7439, 0.3285], ["In", 0.2518, 0.4979, 0.332], ["Ga", 0.495, 0.2518, 0.3303], ["In", 0.7487, 0.0008, 0.3301], ["Ga", 0.5017, 0.7522, 0.3302], ["In", 0.7502, 0.4987, 0.3318], ["As", 0.1151, 0.125, 0.289], ["As", 0.385, 0.375, 0.289], ["As", 0.1151, 0.625, 0.289], ["As", 0.385, 0.875, 0.289], ["As", 0.6151, 0.125, 0.289], ["As", 0.885, 0.375, 0.289], ["As", 0.6151, 0.625, 0.289], ["As", 0.885, 0.875, 0.289], ["Ga", 0.0, 0.0, 0.2477], ["In", 0.25, 0.25, 0.2477], ["Ga", 0.0, 0.5, 0.2477], ["In", 0.25, 0.75, 0.2477], ["Ga", 0.5, 0.0, 0.2477], ["In", 0.75, 0.25, 0.2477], ["Ga", 0.5, 0.5, 0.2477], ["In", 0.75, 0.75, 0.2477], ["As", 0.1151, 0.375, 0.2064], ["As", 0.385, 0.125, 0.2064], ["As", 0.1151, 0.875, 0.2064], ["As", 0.385, 0.625, 0.2064], ["As", 0.6151, 0.375, 0.2064], ["As", 0.885, 0.125, 0.2064], ["As", 0.6151, 0.875, 0.2064], ["As", 0.885, 0.625, 0.2064], ["Ga", 0.0, 0.25, 0.1652], ["In", 0.25, 0.0, 0.1652], ["Ga", 0.0, 0.75, 0.1652], ["In", 0.25, 0.5, 0.1652], ["Ga", 0.5, 0.25, 0.1652], ["In", 0.75, 0.0, 0.1652], ["Ga", 0.5, 0.75, 0.1652], ["In", 0.75, 0.5, 0.1652], ["As", 0.1151, 0.125, 0.1239], ["As", 0.385, 0.375, 0.1239], ["As", 0.1151, 0.625, 0.1239], ["As", 0.385, 0.875, 0.1239], ["As", 0.6151, 0.125, 0.1239], ["As", 0.885, 0.375, 0.1239], ["As", 0.6151, 0.625, 0.1239], ["As", 0.885, 0.875, 0.1239], ["Ga", 0.0046, 0.9992, 0.084], ["In", 0.2496, 0.2502, 0.0818], ["Ga", 0.9951, 0.5011, 0.0829], ["In", 0.2519, 0.7494, 0.0841], ["Ga", 0.5032, 0.001, 0.0823], ["In", 0.7488, 0.2515, 0.0802], ["Ga", 0.5029, 0.494, 0.0828], ["In", 0.7492, 0.7504, 0.0827], ["As", 0.1118, 0.3806, 0.0395], ["As", 0.3924, 0.1305, 0.0411], ["As", 0.1304, 0.8859, 0.044], ["As", 0.3886, 0.6244, 0.0449], ["As", 0.6124, 0.3769, 0.0373], ["As", 0.8918, 0.1197, 0.0425], ["As", 0.62, 0.8798, 0.0412], ["As", 0.8773, 0.6183, 0.0412], ["Ga", 0.022, 0.2273, 0.0038], ["In", 0.2679, 0.0041, 0.9989], ["Ga", 0.003, 0.7581, 0.013], ["In", 0.26, 0.5011, 0.0032], ["Ga", 0.4823, 0.2657, 0.9956], ["In", 0.7686, 0.9899, 0.9992], ["Ga", 0.508, 0.7438, 0.0041], ["In", 0.7097, 0.537, 0.9969], ["O", 0.6041, 0.6581, 0.9773], ["O", 0.7491, 0.2222, 0.7259], ["O", 0.3194, 0.8871, 0.494], ["Ti", 0.6844, 0.9223, 0.907], ["B", 0.6182, 0.6749, 0.8825], ["O", 0.6088, 0.0516, 0.5802], ["O", 0.6704, 0.3412, 0.8964], ["O", 0.8052, 0.6886, 0.8286], ["B", 0.89, 0.3541, 0.4664], ["O", 0.5578, 0.7629, 0.7724], ["B", 0.801, 0.5904, 0.8589], ["O", 0.0988, 0.9216, 0.8097], ["O", 0.4734, 0.4302, 0.9179], ["O", 0.1273, 0.7247, 0.737], ["B", 0.0223, 0.1788, 0.736], ["B", 0.8599, 0.6354, 0.708], ["B", 0.59, 0.0988, 0.9578], ["B", 0.3662, 0.9869, 0.6076], ["B", 0.0942, 0.6609, 0.4693], ["B", 0.7164, 0.3957, 0.9225], ["B", 0.5225, 0.0008, 0.561], ["B", 0.9937, 0.984, 0.6053], ["B", 0.5743, 0.478, 0.5956], ["O", 0.5327, 0.3258, 0.6642], ["B", 0.1049, 0.1631, 0.9484], ["O", 0.6613, 0.7768, 0.8959], ["O", 0.2163, 0.047, 0.8402], ["B", 0.1518, 0.3992, 0.6151], ["B", 0.2488, 0.432, 0.7256], ["B", 0.7744, 0.201, 0.7634], ["Ti", 0.2483, 0.0195, 0.895], ["B", 0.6723, 0.6694, 0.6813], ["B", 0.1025, 0.0406, 0.4677], ["O", 0.0203, 0.0688, 0.7507], ["O", 0.0899, 0.0844, 0.4317], ["B", 0.29, 0.9899, 0.7332], ["O", 0.065, 0.6203, 0.9132], ["B", 0.7586, 0.3183, 0.7057], ["B", 0.5292, 0.9419, 0.4912], ["O", 0.0813, 0.6893, 0.9746], ["O", 0.9756, 0.6623, 0.7014], ["O", 0.7879, 0.6481, 0.6789], ["O", 0.004, 0.7442, 0.4627], ["O", 0.2294, 0.2508, 0.5315], ["B", 0.1035, 0.6972, 0.5333], ["B", 0.8283, 0.7816, 0.8138], ["O", 0.6277, 0.7015, 0.7141], ["B", 0.8739, 0.1243, 0.5697], ["O", 0.6563, 0.6395, 0.4281], ["O", 0.8907, 0.2737, 0.4954], ["B", 0.021, 0.7521, 0.7253], ["O", 0.5872, 0.2444, 0.561], ["O", 0.6497, 0.4286, 0.6206], ["B", 0.6378, 0.3589, 0.6507], ["B", 0.3108, 0.6293, 0.9197], ["B", 0.2167, 0.1991, 0.497], ["O", 0.2828, 0.3204, 0.7255], ["B", 0.9884, 0.5833, 0.8866], ["O", 0.0779, 0.1996, 0.8096], ["O", 0.9052, 0.8956, 0.4336], ["O", 0.2683, 0.2419, 0.4667], ["O", 0.6897, 0.9067, 0.7487], ["O", 0.7684, 0.1719, 0.5677], ["O", 0.0266, 0.7032, 0.5618], ["O", 0.4801, 0.5985, 0.7427], ["Ti", 0.206, 0.2556, 0.6855], ["B", 0.3255, 0.8297, 0.9514], ["O", 0.8995, 0.8554, 0.9882], ["B", 0.2307, 0.7766, 0.7381], ["Ti", 0.1072, 0.5714, 0.673], ["B", 0.4523, 0.1327, 0.8613], ["O", 0.6723, 0.0026, 0.8654], ["O", 0.0633, 0.9324, 0.4745], ["B", 0.3565, 0.0765, 0.6677], ["O", 0.5897, 0.9919, 0.9403], ["B", 0.1816, 0.0331, 0.6321], ["B", 0.0115, 0.2827, 0.7941], ["O", 0.3827, 0.1967, 0.6712], ["O", 0.8555, 0.8747, 0.799], ["O", 0.9835, 0.2701, 0.7564], ["O", 0.4948, 0.4133, 0.5782], ["O", 0.1814, 0.3827, 0.5787], ["O", 0.801, 0.4186, 0.7191], ["Ti", 0.5306, 0.3772, 0.8656], ["B", 0.5545, 0.6895, 0.7438], ["B", 0.1609, 0.94, 0.8415], ["B", 0.9004, 0.8573, 0.9494], ["O", 0.5875, 0.0041, 0.6999], ["B", 0.04, 0.702, 0.9391], ["O", 0.2557, 0.0707, 0.7571], ["O", 0.6407, 0.0982, 0.4338], ["B", 0.9443, 0.4553, 0.8379], ["O", 0.7316, 0.3205, 0.6683], ["B", 0.752, 0.7803, 0.5678], ["O", 0.4531, 0.4995, 0.8468], ["B", 0.3657, 0.6101, 0.7456], ["O", 0.5875, 0.5906, 0.5881], ["B", 0.4277, 0.5863, 0.8696], ["O", 0.8117, 0.0956, 0.7726], ["B", 0.2443, 0.7975, 0.4984], ["O", 0.2979, 0.7381, 0.9306], ["O", 0.0162, 0.8721, 0.598], ["O", 0.5314, 0.0013, 0.5226], ["Ti", 0.8625, 0.9617, 0.7519], ["O", 0.7963, 0.9891, 0.7047], ["O", 0.0249, 0.5052, 0.8606], ["O", 0.2389, 0.8892, 0.7288], ["O", 0.2495, 0.9888, 0.6047], ["O", 0.5024, 0.6683, 0.8821], ["O", 0.8214, 0.9319, 0.9351], ["B", 0.3998, 0.4452, 0.9444], ["O", 0.3829, 0.0199, 0.707], ["O", 0.67, 0.8042, 0.5416], ["B", 0.6117, 0.6104, 0.4631], ["O", 0.0958, 0.4907, 0.6282], ["O", 0.977, 0.376, 0.8122], ["B", 0.636, 0.7667, 0.5078], ["O", 0.1764, 0.8878, 0.8747], ["O", 0.5138, 0.0796, 0.8337], ["O", 0.7572, 0.2784, 0.7906], ["O", 0.2318, 0.0766, 0.6648], ["O", 0.7226, 0.7363, 0.6017], ["O", 0.1542, 0.1223, 0.917], ["O", 0.015, 0.2353, 0.9519], ["O", 0.6143, 0.3669, 0.8238], ["B", 0.3556, 0.9223, 0.4593], ["O", 0.6816, 0.1275, 0.979], ["O", 0.2287, 0.723, 0.4696], ["O", 0.9834, 0.4173, 0.4589], ["O", 0.5264, 0.5335, 0.4605], ["O", 0.6119, 0.9162, 0.8101], ["B", 0.4559, 0.2555, 0.6478], ["O", 0.3936, 0.8322, 0.9822], ["O", 0.6086, 0.6606, 0.6496], ["O", 0.1873, 0.7797, 0.5311], ["O", 0.4504, 0.2399, 0.61], ["O", 0.2973, 0.5169, 0.7451], ["Ti", 0.1352, 0.066, 0.7912], ["O", 0.6518, 0.6588, 0.4957], ["O", 0.7643, 0.4459, 0.9494], ["O", 0.7953, 0.3648, 0.445], ["O", 0.9562, 0.84, 0.733], ["O", 0.0678, 0.0427, 0.6278], ["B", 0.7791, 0.4931, 0.7474], ["O", 0.2733, 0.9337, 0.9435], ["O", 0.4612, 0.9817, 0.4607], ["O", 0.9582, 0.17, 0.5486], ["O", 0.4277, 0.9561, 0.5766], ["O", 0.9722, 0.7939, 0.9287], ["O", 0.4478, 0.2475, 0.864], ["O", 0.4895, 0.9456, 0.7556], ["O", 0.3906, 0.067, 0.8863], ["O", 0.7078, 0.4726, 0.7763], ["B", 0.4927, 0.989, 0.7214], ["B", 0.6559, 0.153, 0.5698], ["O", 0.156, 0.4473, 0.7024], ["O", 0.3116, 0.908, 0.4255], ["O", 0.1454, 0.1298, 0.9843], ["O", 0.2143, 0.6569, 0.6685], ["O", 0.8971, 0.0349, 0.5926], ["O", 0.86, 0.8099, 0.5603], ["B", 0.597, 0.9993, 0.8348], ["O", 0.4167, 0.017, 0.6403], ["O", 0.321, 0.5416, 0.947], ["O", 0.5818, 0.8415, 0.4836], ["B", 0.9907, 0.8559, 0.4577], ["O", 0.1873, 0.3145, 0.64], ["B", 0.6946, 0.3747, 0.7972], ["O", 0.8336, 0.4874, 0.8399], ["B", 0.5847, 0.8815, 0.773], ["B", 0.6882, 0.9679, 0.7157], ["B", 0.5087, 0.2977, 0.5824], ["O", 0.319, 0.5978, 0.8836], ["B", 0.9677, 0.7954, 0.5742], ["O", 0.88, 0.6214, 0.8876], ["B", 0.6405, 0.6622, 0.6129], ["O", 0.0909, 0.6169, 0.5058], ["O", 0.4982, 0.1693, 0.9562], ["B", 0.153, 0.3225, 0.5477], ["O", 0.8305, 0.598, 0.7429], ["O", 0.1521, 0.0992, 0.4958], ["B", 0.9644, 0.2622, 0.5246], ["O", 0.0721, 0.201, 0.7024], ["O", 0.6843, 0.5868, 0.8716], ["O", 0.1161, 0.5998, 0.4358], ["O", 0.3824, 0.3815, 0.9773], ["O", 0.3247, 0.7193, 0.7484], ["O", 0.0487, 0.3378, 0.5311]]}, "definitions": "The barrier for holes is the channel's valence edge less the insulator's, and that for electrons is the insulator's conduction edge less the channel's. By our own rule, the glass's valence edge passes over one filled level for every 20 anions, which in oxides usually puts it 0.2 to 0.7 eV under the highest, and with nitrogen can put it further. Its conduction edge passes over up to as many empty levels that are spread over fewer than ten atoms.", "run_times": ["r²SCAN and HSE06 on the channel's crystal in our DFT code (8 atoms): 279 s on 16 vCPUs (AMD EPYC).", "melt, quench and vibrations of the glass with PET-MAD, 6 runs (130 atoms): 2,050 to 2,421 s each on 4 vCPUs (Intel Xeon).", "r²SCAN relaxation of the glass in our DFT code, 6 runs (130 atoms): 234 to 874 s each on 16 vCPUs (AMD EPYC).", "levels of the glass in our DFT code, once with HSE06 and twice with dielectric-dependent PBE0, 6 runs (130 atoms): 256 to 439 s each on 16 vCPUs (AMD EPYC).", "melt and quench of the insulator on the channel with PET-MAD, 10 runs (276 atoms): 1,134 to 2,236 s each on 16 vCPUs (AMD EPYC).", "r²SCAN relaxation of the stack in our DFT code, 10 runs (276 atoms): 348 to 703 s each on 16 vCPUs (AMD EPYC, Intel Xeon)."]}